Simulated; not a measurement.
{"formula": "Pd8Pt2Bi", "space_group": "C2/m", "property": "electric field gradients and quadrupole couplings", "method": {"name": "r²SCAN", "program": "our DFT code", "known_error": "These runs use's own PAW data, which differ from the ground state's."}, "notes": ["Spin–orbit coupling is left out, which can move the gradients at and beside Pt and Bi. In our tests it moved some heavy elements' by next to nothing, and Bi's in Bi₂Se₃ by over half.", "We haven't compared a gradient at Pt with measurement, so the known error doesn't cover it."], "caution": "Some of these results are doubtful; see the notes after them.", "values": {"sites": {"Pd1": {"Vzz_1e21_V_per_m2": 3.6, "asymmetry": 0.39, "isotope": "105Pd", "quadrupole_coupling_size_MHz": 57.5, "highest_NQR_line_MHz": 16.8}, "Pd2": {"Vzz_1e21_V_per_m2": 3.33, "asymmetry": 0.04, "isotope": "105Pd", "quadrupole_coupling_size_MHz": 53.2, "highest_NQR_line_MHz": 16.0}, "Pd3": {"Vzz_1e21_V_per_m2": -3.64, "asymmetry": 0.47, "isotope": "105Pd", "quadrupole_coupling_size_MHz": 58.2, "highest_NQR_line_MHz": 16.8}, "Pd4": {"Vzz_1e21_V_per_m2": -3.63, "asymmetry": 0.44, "isotope": "105Pd", "quadrupole_coupling_size_MHz": 57.9, "highest_NQR_line_MHz": 16.8}, "Pt": {"Vzz_1e21_V_per_m2": -6.36, "asymmetry": 0.19}, "Bi": {"Vzz_1e21_V_per_m2": -3.38, "asymmetry": 0.39, "Vzz_axis": "at 13° to its shortest bond (to Pd)", "isotope": "209Bi", "quadrupole_coupling_size_MHz": 34.5, "highest_NQR_line_MHz": 5.68}}}, "structure": {"cell": {"a": 14.368, "b": 4.001, "c": 6.198, "beta": 104.16}, "sites": [["Pd", "4i", 0.0927, 0, 0.4588], ["Pd", "4i", 0.1848, 0, 0.9086], ["Pd", "4i", 0.3614, 0, 0.8139], ["Pd", "4i", 0.4522, 0, 0.277], ["Pt", "4i", 0.2729, 0, 0.3667], ["Bi", "2a", 0, 0, 0]], "relaxed_in": "r²SCAN", "starting_structure": "a calculated one from the Alexandria database"}, "ground_state": {"method": "r²SCAN", "program": "our DFT code", "energy_above_hull_meV_per_atom": 15, "magnetic_order": "none"}, "notes_on_the_results": {"notes": ["The gradients are for atoms at rest. Vzz is the tensor's principal value of largest size. A coupling is the size of eQVzz/h, for the isotope's tabulated quadrupole moment Q (Stone, IAEA, INDC(NDS)-0833, 2021, and for Bi arXiv:2503.19488). A site's number counts its element's sites in the structure's order.", "At Bi, a coarser mesh of k-points changes the gradient by 6%.", "By Löwdin's projections in our DFT code, Bi's p orbital along the axis of Vzz holds 1.01 electrons, and the two across it 1.00 each on average. These counts move charge from anions to cations, so they compare only between sites with like neighbours, and to about 0.03 electron. In our tests an imbalance of under 0.2 electron followed the gradient poorly.", "The gradient at Pd1, Pd2, Pd3, Pd4 and Pt is what is left of large parts that cancel. In our repeats of gradients over 0.3 × 10²¹ V/m² that passed our other checks, our DFT code's and VASP's sizes differed by over a quarter at 3 of 36 sites of Pd.", "At Pd1, Pd2, Pd3, Pd4 and Pt, a coarser mesh of k-points may change the gradient by up to a quarter, or by 0.04 × 10²¹ V/m² where it is small."]}, "run_times": {"this_property": ["Our DFT code, r²SCAN single point with electric field gradients (11 atoms, 1,280 k-points): 28 s on 16 vCPUs (AMD EPYC).", "Our DFT code, r²SCAN single point with electric field gradients on a coarser k-mesh as a check (11 atoms, 576 k-points): 49 s on 4 vCPUs (Intel Xeon).", "Our DFT code, r²SCAN single point (11 atoms, 576 k-points): 24 s on 16 vCPUs (AMD EPYC).", "Together these used 17 vCPU-minutes."]}}